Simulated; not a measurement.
{"formula": "Ba2Cu2PuS5", "space_group": "C2/m", "property": "altermagnetism and spin splitting", "method": {"name": "r²SCAN", "program": "dft", "known_error": "Its classing of a given order agreed with a second analysis for all 137 antiferromagnets in our tests, so it is as sure as the calculated order and structure."}, "notes": ["The values leave out spin–orbit coupling.", "The remaining notes are on the crystal's structure and ground state.", "A partly filled 5f shell has several states in r²SCAN, and a calculation can end in one that is up to 0.1 eV per atom above the lowest, with another gap and another ranking of the magnetic orders.", "The moments on plutonium are the spins alone, without the orbital moment, which opposes the spin and is usually as large or larger. The real moments on plutonium, and their order, may be quite different, or they may vanish. With five 5f electrons plutonium's real moment is about 1 μB at most, and with six it is zero, so a larger spin here doesn't mean a larger real moment.", "r²SCAN puts the filled 5f levels of plutonium too high and the empty ones too low, so the real gap may be much wider than r²SCAN's.", "r²SCAN can choose the wrong magnetic order, or give one to a crystal that really has none."], "structure": {"cell": {"a": 13.699, "b": 4.055, "c": 9.322, "beta": 115.87}, "sites": [["Ba", "4i", 0.1776, 0, 0.6987], ["Cu", "4i", 0.4488, 0, 0.7052], ["Pu", "2a", 0, 0, 0], ["S", "2d", 0, 0.5, 0.5], ["S", "4i", 0.1438, 0, 0.308], ["S", "4i", 0.3883, 0, 0.0656]], "relaxed_in": "r²SCAN", "starting_structure": "a guess, made by putting other elements into another crystal's structure, and relaxing or resizing it with learned potentials"}, "values": {"is_altermagnet": false, "largest_spin_moment_within_a_sphere_μB": 4.18}, "ground_state": {"method": "r²SCAN", "program": "dft", "energy_above_hull_meV_per_atom": 0, "magnetic_order": "antiferromagnetic"}, "notes_on_the_results": {"notes": ["In the calculated order, spins are parallel out to 4.05 Å, and opposed in all of the Pu–Pu pairs at 7.14 Å and in none at 8.11 Å. The real crystal's pattern can be another.", "It isn't an altermagnet, since a translation takes one spin's atoms to the other's, which makes the two spins' bands the same at every k-point. None of the orders that were searched is one."]}}